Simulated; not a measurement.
{"formula": "V2CAs", "space_group": "P6_3/mmc", "property": "surface energy and work function", "of": {"face": "(1 0 -1 0)", "termination": "As (out of V2As), with 2 V (out of V2As) at 0.90 Å and 2 C at 1.80 Å beneath it as cut"}, "method": {"name": "r²SCAN on a slab", "program": "dft", "known_error": "In our r²SCAN tests, work functions were 0.2 eV too low on average and up to 0.7 (37 faces of 16 crystals), and five elements' mean surface energies within 21% of measurement; compounds' are untested."}, "notes": ["The surface stress is rough: in our test on one face of a metal, it went from 0.8 to 1.9 N/m with the mesh and the thickness.", "The cut isn't flat, but goes round some atoms.", "The cut breaks 34.3 V–V (2.73 to 3.11 Å), 11.4 V–As (2.53 Å) and 11.4 V–C (2.07 Å) bonds per nm², for the two new faces together.", "The slab is bare and stoichiometric. A learned potential (PET-OMat) chose its cut and starting positions, from which r²SCAN relaxed it. A reconstruction may have been missed, and no other thickness was tried."], "structure": {"cell": {"a": 3.11, "c": 11.243}, "sites": [["V", "4f", "1/3", "2/3", 0.5915], ["C", "2a", 0, 0, 0], ["As", "2c", "1/3", "2/3", 0.25]], "relaxed_in": "r²SCAN", "starting_structure": "a calculated one from the Materials Project", "slab": {"atoms": 32, "thickness_A": 10.8, "surface_cell": {"a": 3.11, "b": 11.24, "gamma": 90.0}}}, "values": {"surface_energy_J_per_m2": 1.6, "work_function_eV": 4.67, "tensile_surface_stress_averaged_over_directions_N_per_m": 2.3, "outer_atoms_move_out_from_slab_middle_A": {"As": 0.2}}, "ground_state": {"method": "r²SCAN", "program": "dft", "energy_above_hull_meV_per_atom": 12, "magnetic_order": "none"}, "run_times": {"this_property": ["The learned potential PET-OMat, first guess at the structure, which DFT may not use (8 atoms): 9 s on 4 vCPUs (AMD EPYC).", "The learned potential PET-OMat, screening and relaxations of candidate slabs, 3 runs (at most 112 atoms): from 60 s (1 face) to 2.2 min (13 faces) on 16 vCPUs (AMD EPYC), summing to 4.8 min.", "r²SCAN relaxation in a fixed cell, 2 runs (32 atoms, 48 k-points, cell with vacuum): 4 s (5 steps) and 7 s (7 steps) on one H100 GPU.", "r²SCAN relaxation in a fixed cell, 2 runs (cell with vacuum, 5 steps): 21 s (8 atoms, 144 k-points) and 50 s (16 atoms, 84 k-points) on 4 vCPUs (Intel Xeon).", "r²SCAN single point, 7 runs: from 13 s (8 atoms, 1,944 k-points) to 4.1 min (32 atoms, 90 k-points, cell with vacuum) on 4 vCPUs, summing to 11 min.", "r²SCAN single point (32 atoms, 90 k-points, cell with vacuum): 5 s on one H100 GPU.", "Together these used 2.1 vCPU-hours and 16 s of an H100.", "These runs were for 4 cuts of its faces together."]}}